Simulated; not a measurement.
{"formula": "Cu2Au4GaSb", "space_group": "R-3m", "property": "plasma frequency and Fermi velocity", "method": {"name": "r²SCAN", "program": "The DFT code and BoltzTraP2 26.3.1", "known_error": "In our tests on 28 metals, its plasma frequencies missed the measured ones by 13% in the median and were mostly too high, most of all in the magnets Fe and FeSn, at 1.7 and 2.6 times the measured."}, "notes": ["BoltzTraP2 interpolated the bands from 438 irreducible k-points. The sums over the Fermi surface are at 300 K, without spin–orbit coupling. The plasma frequency is Drude's, unscreened. All electrons are taken to have one mean free path λ, which isn't calculated. Correlations that make electrons heavier are left out."], "values": {"plasma_frequency_eV": 5.95, "rms_fermi_velocity_1e5_m_per_s": 8.57, "resistivity_times_mean_free_path_1e-16_ohm_m2": 12.9, "lowest_plasma_frequency_eV": 5.57, "highest_plasma_frequency_eV": 6.13, "resistivity_times_mean_free_path_along_best_axis_1e-16_ohm_m2": 12.0, "resistivity_times_mean_free_path_along_worst_axis_1e-16_ohm_m2": 15.0}, "structure": {"cell": {"a": 4.388, "c": 24.792}, "sites": [["Cu", "6c", 0, 0, 0.2596], ["Au", "6c", 0, 0, 0.1095], ["Au", "6c", 0, 0, 0.3709], ["Ga", "3a", 0, 0, 0], ["Sb", "3b", 0, 0, 0.5]], "relaxed_in": "r²SCAN", "starting_structure": "a calculated one from the Alexandria database"}, "ground_state": {"method": "r²SCAN", "program": "dft", "energy_above_hull_meV_per_atom": 125, "magnetic_order": "none"}, "notes_on_the_results": {"notes": ["The plasma frequency is 6.13 eV in the ab plane and 5.57 along c, with a root mean square of 5.95. On their own k-mesh, these sums have 0.32 states per eV and atom at the Fermi level.", "The resistivity times λ is 12.0 × 10⁻¹⁶ Ω m² in the ab plane and 15.0 along c, with a harmonic mean of 12.9."]}, "run_times": {"this_property": ["r²SCAN single point with band energies (8 atoms, 392 k-points, bands at 66 k-points): 12 s on 4 vCPUs (AMD EPYC).", "r²SCAN single point with band energies, 4 runs (8 atoms, 392 k-points): from 18 s (bands at 320 k-points) to 22 s (bands at 438 k-points) on 16 vCPUs (Intel Xeon), summing to 79 s.", "BoltzTraP2, band interpolation and Boltzmann transport, 3 runs (8 atoms, 6 bands): from 12 s (66 irreducible k-points) to 13 s (169 irreducible k-points) on 4 vCPUs (AMD EPYC), summing to 37 s.", "Together these used 24 vCPU-minutes."]}}